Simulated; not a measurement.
{"formula": "W2MoAl", "space_group": "P4_2/mmc", "property": "electric field gradients and quadrupole couplings", "method": {"name": "r²SCAN", "program": "dft", "known_error": "In our tests on 74 crystals, 83 quadrupole couplings of various elements lay typically 10% from the measured ones, and within 25% four times in five, though small ones can be far off."}, "notes": ["The gradients are for atoms at rest. Vzz is the tensor's principal value of largest size. A coupling is the size of eQVzz/h, for the isotope's tabulated quadrupole moment Q (Stone, IAEA, INDC(NDS)-0833, 2021).", "Spin–orbit coupling is left out, which can move the gradients at and beside W. In our tests it moved some heavy elements' by next to nothing, and Bi's in Bi₂Se₃ by over half.", "We haven't compared a gradient at W with measurement, so the known error doesn't cover it."], "caution": "Some of these results are doubtful; see the notes after them.", "values": {"sites": {"W": {"Vzz_1e21_V_per_m2": 7.08, "asymmetry": 0.57}, "Mo": {"Vzz_1e21_V_per_m2": 8.81, "asymmetry": 0.0, "isotope": "95Mo", "quadrupole_coupling_size_MHz": 4.69, "highest_NQR_line_MHz": 1.41}, "Al": {"Vzz_1e21_V_per_m2": 0.42, "asymmetry": 0.94, "Vzz_axis": "at right angles to c", "isotope": "27Al", "quadrupole_coupling_size_MHz": 1.5, "highest_NQR_line_MHz": 0.4}}}, "structure": {"cell": {"a": 4.987, "c": 4.917}, "sites": [["W", "4j", 0.2495, 0, 0], ["Mo", "2f", 0.5, 0.5, 0.25], ["Al", "2c", 0, 0.5, 0]], "relaxed_in": "r²SCAN", "starting_structure": "a calculated one from the Open Quantum Materials Database"}, "ground_state": {"method": "r²SCAN", "program": "dft", "energy_above_hull_meV_per_atom": 19, "magnetic_order": "none"}, "notes_on_the_results": {"notes": ["By Löwdin's projections, Al's p orbital along the axis of Vzz holds 0.83 electrons, and the two across it 0.86 each on average. These counts move charge from anions to cations, so they compare only between sites with like neighbours, and to about 0.03 electron. In our tests an imbalance of under 0.2 electron followed the gradient poorly.", "At W and Mo, a coarser mesh of k-points may change the gradient by up to a quarter, or by 0.04 × 10²¹ V/m² where it is small.", "Where the asymmetry is near 1, Vzz's sign and axis say little."]}, "run_times": {"this_property": ["r²SCAN single point with electric field gradients (8 atoms, 3,168 k-points): 13 s on 16 vCPUs (AMD EPYC).", "r²SCAN single point with electric field gradients (8 atoms, 1,458 k-points): 20 s on 4 vCPUs (AMD EPYC).", "r²SCAN single point (8 atoms, 686 k-points): 8 s on 4 vCPUs (AMD EPYC).", "Together these used 5.3 vCPU-minutes."]}}